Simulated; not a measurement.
{"formula": "InAl3As4", "space_group": "P-43m", "property": "a dopant's or impurity's charge states, levels and formation energy", "of": {"defect": "Ba on In's site"}, "series": ["Guests on In's site in InAl3As4 (P-43m)", "Ba on In's site in different crystals"], "results": {"r²SCAN": {"method": {"name": "r²SCAN supercell at one k-point, searched from several starting structures in PBEsol, corrected for its size, and set against HSE06's band edges, with the energies of the states that are stable or nearly so from a larger supercell of 96 atoms", "program": "VASP 6.6.1 for the supercells and the alignment of the band edges, and our DFT code for the host's permittivities, gap in HSE06 and competing phases, with our own scripts for the search, the relaxations and the size correction", "known_error": "As it's run here, 23 levels of single acceptors were 0.20 eV from measured ones on average, or 48% of their mean depth, and mostly too deep. It gave no value for 1 more, which may be the harder ones. The tests of the method as it's run here weren't blind: the calculation, and our rules for which values count, were refined after results on those cases had been seen, though nothing was fitted to them. With earlier builds and no larger supercell, a blind test missed our pass mark on 15 acceptors, whose depths were 0.20 eV from measured ones on average (75% of the mean depth), and mostly too large. Localised holes have come out as much as 0.8 eV too deep, which for Zn in Ga₂O₃ was 108% of the measured depth. Formation energies were checked only for 8 interstitial 3d metals in Si, and were 0.43 eV (16%) from measured ones on average, and mostly too low.", "formation_energies": "They are VASP's, all lowered by 0.01 eV, which is our DFT code's difference from it on single points at a charge of −1, each with its own elements. That is because VASP's PAW files here are lighter."}, "values": {"host_band_gap_in_HSE06_eV": 2.15, "stable_charges": [1, 0, -1], "transition_levels": [{"charges": "+1/0", "above_valence_band_eV": null, "below_conduction_band_eV": null}, {"charges": "0/-1", "rests_on": "the carrier's orbital in the distorted cell without it, which avoids self-interaction", "above_valence_band_eV": 0.99, "below_conduction_band_eV": 1.16, "kind": "hole localised at the defect"}], "formation_energy_with_fermi_level_at_valence_band_top_eV": {"+3": 3.73, "+2": 3.0, "+1": 2.96, "0": 3.38, "-1": 4.37}, "formation_energy_with_fermi_level_in_mid_gap_eV": 3.3, "growth_for_these_energies": {"favours_the_defect": "most", "chemical_potentials_from_elements_at_0_K_eV": {"Ba": -2.64, "In": -0.63}, "in_equilibrium_with": ["the phases into which the crystal would decompose, in its place", "solid InAs from the Materials Project", "solid AlAs from the Materials Project", "solid BaAs₃ from the Materials Project", "solid Ba₃Al₃As₅ from the Materials Project"]}, "unpaired_electrons": {"+1": 0, "0": 1, "-1": 0}}, "bader_charges": {"method": "Bader's partition of r²SCAN's density in our DFT code, on VASP's structures and spins, in units of e. They are usually much smaller than formal charges.", "by_the_cell's_charge": {"+1": {"guest": 1.28, "atom_that_it_replaces": 0.83, "nearest_neighbours": [{"element": "As", "count": 4, "mean_charge": -1.78, "in_the_perfect_crystal": -1.78}]}, "−1": {"guest": 1.29, "atom_that_it_replaces": 0.83, "nearest_neighbours": [{"element": "As", "count": 4, "mean_charge": -2.04, "in_the_perfect_crystal": -1.78}]}}}, "second_code": {"method": "Our DFT code repeated the stable states in r²SCAN as single points on VASP's structures and spins, with its own PAW files and its own energies of the elements. It then searched each for a lower electronic state, with the spin free and the atoms held. The structures, the band edges, any change in a larger supercell and any hydrogen-like estimate are taken from the first calculation, so those aren't checked. For a localised carrier only the closed shell at its structure was repeated, since its energy is taken from that.", "levels_above_valence_band": {"(0/−1)": {"VASP_eV": 0.99, "dft_eV": 0.99, "difference_as_percent_of_the_gap": -0.3}}, "formation_energy_from_the_elements_in_mid_gap": {"VASP_eV": 1.29, "dft_eV": 1.28, "difference_as_percent": -0.6}, "search_by_charge": {"+1": "It found no state more than 0.05 eV lower.", "−1": "It found no state more than 0.05 eV lower."}}}, "HSE06": {"method": {"name": "HSE06 supercell at one k-point, with the atoms relaxed from where r²SCAN left them after a search in PBEsol, and corrected for its size, with r²SCAN's changes of energy in a larger supercell of 96 atoms", "program": "Our DFT code, after the semilocal runs in VASP 6.6.1, with our own scripts for the search, the relaxations and the size correction", "known_error": "As it's run here, 22 levels of single acceptors were 0.12 eV from measured ones on average, or 29% of their mean depth. It gave no value for 2 more, which may be the harder ones. The tests of the method as it's run here weren't blind: the calculation, and our rules for which values count, were refined after results on those cases had been seen, though nothing was fitted to them. It usually binds a localised hole less deeply than the study in r²SCAN does."}, "values": {"host_band_gap_eV": 2.15, "stable_charges": [2, 1, 0, -1], "transition_levels": [{"charges": "+2/+1", "above_valence_band_eV": 0.07, "below_conduction_band_eV": 2.08}, {"charges": "+1/0", "above_valence_band_eV": 0.41, "below_conduction_band_eV": 1.74}, {"charges": "0/-1", "above_valence_band_eV": 0.86, "below_conduction_band_eV": 1.29}]}}, "DD-RSH-CAM": {"method": {"name": "DD-RSH-CAM supercell at one k-point, with the atoms relaxed from where r²SCAN left them after a search in PBEsol, and corrected for its size, with r²SCAN's changes of energy in a larger supercell of 96 atoms", "program": "Our DFT code, after the semilocal runs in VASP 6.6.1, with our own scripts for the search, the relaxations and the size correction", "known_error": "As it's run here, 20 levels of single acceptors were 0.53 eV from measured ones on average, or 122% of their mean depth, and mostly too deep. We count that as a miss. It gave no value for 4 more, which may be the harder ones. The tests of the method as it's run here weren't blind: the calculation, and our rules for which values count, were refined after results on those cases had been seen, though nothing was fitted to them. Localised holes have come out over 1 eV too deep, which for Li in MgO is over 150% of the measured depth."}, "values": {"host_band_gap_eV": 2.26, "stable_charges": [2, 1, 0, -1], "transition_levels": [{"charges": "+2/+1", "above_valence_band_eV": 0.13, "below_conduction_band_eV": 2.13}, {"charges": "+1/0", "above_valence_band_eV": 0.5, "below_conduction_band_eV": 1.76}, {"charges": "0/-1", "above_valence_band_eV": 0.97, "below_conduction_band_eV": 1.28}]}}}, "formation_energy_from_the_elements_in_mid_gap": {"about": "The guest comes from its element at 0 K, and any atom that it replaces returns to its own, so no compound limits their chemical potentials. The Fermi level is in the middle of HSE06's gap, and each method has its own lowest charge there. The elements have r²SCAN's structures and magnetic orders in each method, but for weak moments and moves worth under 0.05 eV, and any change that r²SCAN found in a larger supercell is added in each. Unless it's noted otherwise, the r²SCAN and rev-vdW-DF2 values are VASP's, shifted by our DFT code's difference from it on single points in r²SCAN. The HSE06 value comes from the same code and supercells as its levels, with no dispersion forces. The rev-vdW-DF2 value comes from single points in VASP on r²SCAN's structures and spins, at each charge within 0.5 eV of the lowest in r²SCAN. HSE06's and rev-vdW-DF2's formation energies haven't been checked against measurements.", "r²SCAN": {"program": "VASP, shifted towards our DFT code", "charge": -1, "energy_eV": 1.28}, "HSE06": {"program": "our DFT code", "charge": -1, "energy_eV": 1.31, "by_charge_with_fermi_level_at_valence_band_top_eV": {"+2": 1.06, "+1": 1.13, "0": 1.53, "−1": 2.39}}, "rev-vdW-DF2": {"program": "VASP, shifted towards our DFT code", "charge": -1, "energy_eV": 1.12}, "agreement": {"on_the_sign": "they agree", "spread_eV": 0.19, "spread_as_percent_of_the_mean_size": 15}}, "explaining_quantities": {"about": "These are for the first supercell, and the charges that came out stable, except those whose energy is only an estimate. Each functional relaxes from the last one's structure, and stops once it's predicted to gain under 8 meV more (16 in r²SCAN, after its first step), so distances may be a few hundredths of an Å off its own minimum, or still the last one's. One k-point can split bonds that should be equal, by as much as 6% for a soft centre in a narrow gap, and so a splitting of that size doesn't show a real distortion. A guest's move off its site may be false too. Orbitals are Kohn–Sham ones at the supercell's one k-point, which misses the band edges, and count from that functional's own valence-band top with no correction for the cell's charge, so they aren't transition levels. The nearest atoms needn't all be bonded.", "host_band_edges_on_r²SCAN's_structure_with_the_mean_potentials_aligned": {"r²SCAN": {"valence_band_top_eV": 0.0, "conduction_band_bottom_eV": 1.87}, "HSE06": {"valence_band_top_eV": -0.21, "conduction_band_bottom_eV": 1.94}}, "host_static_permittivity_in_r²SCAN_principal_values": [11.2, 11.2, 11.2], "r²SCAN": {"moments_and_shares": "within VASP's atomic spheres", "nearest_atoms_of_the_replaced_atom_Å": {"As": [2.61, 2.61, 2.61, 2.61]}, "by_charge": {"+1": {"nearest_atoms_Å": {"As": [2.88, 2.89, 3.13, 3.14]}, "largest_move_of_a_host_atom_Å": 0.7, "the_cell's_moment_μB": 0, "highest_filled_orbital": {"eV": -0.18, "percent_on_the_guest": 5}, "lowest_empty_orbital": {"eV": 0.36, "percent_on_the_guest": 8}}, "0": {"nearest_atoms_Å": {"As": [2.92, 2.94, 3.05, 3.06]}, "guest_off_its_site_Å": 0.69, "largest_move_of_a_host_atom_Å": 0.67, "percent_of_the_trapped_carrier_on_the_guest": 9}, "-1": {"nearest_atoms_Å": {"As": [2.97, 3.01, 3.03, 3.04]}, "guest_off_its_site_Å": 0.5, "largest_move_of_a_host_atom_Å": 0.81, "the_cell's_moment_μB": 0, "highest_filled_orbital": {"eV": 0.5, "percent_on_the_guest": 7}, "lowest_empty_orbital": {"eV": 2.25, "percent_on_the_guest": 1}}}}, "HSE06": {"moments_and_shares": "Hirshfeld's and Voronoi's, in our DFT code", "nearest_atoms_of_the_replaced_atom_Å": {"As": [2.6, 2.6, 2.6, 2.6]}, "by_charge": {"+2": {"nearest_atoms_Å": {"As": [3.03, 3.06, 3.09, 3.11], "Al": [3.61, 3.66]}, "guest_off_its_site_Å": 0.88, "largest_move_of_a_host_atom_Å": 1.09, "the_cell's_moment_μB": 1, "moment_on_the_guest_μB": 0.1, "highest_filled_orbital": {"eV": -0.33, "percent_on_the_guest": 4}, "lowest_empty_orbital": {"eV": 0.76, "percent_on_the_guest": 8}}, "+1": {"nearest_atoms_Å": {"As": [2.92, 2.94, 3.06, 3.08]}, "guest_off_its_site_Å": 0.84, "largest_move_of_a_host_atom_Å": 0.73, "the_cell's_moment_μB": 0, "highest_filled_orbital": {"eV": -0.33, "percent_on_the_guest": 6}, "lowest_empty_orbital": {"eV": 0.83, "percent_on_the_guest": 7}}, "0": {"nearest_atoms_Å": {"As": [2.92, 2.95, 3.05, 3.08]}, "guest_off_its_site_Å": 0.72, "largest_move_of_a_host_atom_Å": 0.68, "the_cell's_moment_μB": 1, "moment_on_the_guest_μB": 0.09, "highest_filled_orbital": {"eV": 0.14, "percent_on_the_guest": 6}, "lowest_empty_orbital": {"eV": 0.97, "percent_on_the_guest": 7}}, "-1": {"nearest_atoms_Å": {"As": [2.97, 2.98, 2.99, 2.99]}, "guest_off_its_site_Å": 0.47, "largest_move_of_a_host_atom_Å": 0.78, "the_cell's_moment_μB": 0, "highest_filled_orbital": {"eV": 0.42, "percent_on_the_guest": 7}, "lowest_empty_orbital": {"eV": 2.56, "percent_on_the_guest": 1}}}}, "DD-RSH-CAM": {"moments_and_shares": "Hirshfeld's and Voronoi's, in our DFT code", "nearest_atoms_of_the_replaced_atom_Å": {"As": [2.61, 2.61, 2.61, 2.61]}, "by_charge": {"+2": {"nearest_atoms_Å": {"As": [3.02, 3.05, 3.09, 3.11], "Al": [3.59, 3.65]}, "guest_off_its_site_Å": 0.9, "largest_move_of_a_host_atom_Å": 1.08, "the_cell's_moment_μB": 1, "moment_on_the_guest_μB": 0.1, "highest_filled_orbital": {"eV": -0.33, "percent_on_the_guest": 4}, "lowest_empty_orbital": {"eV": 0.9, "percent_on_the_guest": 8}}, "+1": {"nearest_atoms_Å": {"As": [2.92, 2.94, 3.07, 3.08]}, "guest_off_its_site_Å": 0.87, "largest_move_of_a_host_atom_Å": 0.72, "the_cell's_moment_μB": 0, "highest_filled_orbital": {"eV": -0.32, "percent_on_the_guest": 6}, "lowest_empty_orbital": {"eV": 0.97, "percent_on_the_guest": 7}}, "0": {"nearest_atoms_Å": {"As": [2.92, 2.94, 3.04, 3.07]}, "guest_off_its_site_Å": 0.73, "largest_move_of_a_host_atom_Å": 0.68, "the_cell's_moment_μB": 1, "moment_on_the_guest_μB": 0.09, "highest_filled_orbital": {"eV": 0.17, "percent_on_the_guest": 6}, "lowest_empty_orbital": {"eV": 1.17, "percent_on_the_guest": 7}}, "-1": {"nearest_atoms_Å": {"As": [2.96, 2.99, 3.01, 3.01]}, "guest_off_its_site_Å": 0.47, "largest_move_of_a_host_atom_Å": 0.78, "the_cell's_moment_μB": 0, "highest_filled_orbital": {"eV": 0.45, "percent_on_the_guest": 7}, "lowest_empty_orbital": {"eV": 2.65, "percent_on_the_guest": 1}}}}}, "structure": {"host": {"relaxed_in": "r²SCAN", "relaxed_by": "our DFT code", "cell": {"a": 5.781}, "sites": [["In", "1a", 0, 0, 0], ["Al", "3c", 0, 0.5, 0.5], ["As", "4e", 0.2605, 0.2605, 0.2605]], "starting_structure": "an ordered model of a disordered alloy, made by putting other elements into a structure from the Materials Project or the Crystallography Open Database and relaxing it with the learned potential PET-OMat"}, "defect_in_r²SCAN": {"supercell_vectors_Å": [[-5.781, -5.781, 5.781], [-5.781, 5.781, 5.781], [-5.781, 0.0, -11.561]], "the_16_nearest_atoms_from_the_guest_by_charge_Å": {"+1": [["As", 0.82, -1.95, -1.96], ["As", 0.89, 1.95, 1.94], ["As", -2.37, 1.43, -1.47], ["As", -2.39, -1.49, 1.4], ["Al", 2.0, -3.05, -0.03], ["Al", 2.04, 0.0, 3.03], ["Al", 2.01, -0.02, -3.05], ["Al", 2.05, 3.05, -0.01], ["As", 3.27, -1.49, 1.46], ["As", 3.28, 1.46, -1.49], ["Al", -0.99, 2.85, -2.89], ["Al", -1.04, -2.89, 2.85], ["Al", -1.04, 3.0, 2.99], ["Al", -1.07, -3.04, -3.05], ["As", 0.54, -1.54, 4.24], ["As", 0.53, -4.28, 1.5]], "0": [["As", -1.12, 1.88, -1.94], ["As", -1.13, -1.96, 1.89], ["As", 2.21, 1.48, 1.48], ["As", 2.18, -1.54, -1.5], ["Al", -2.28, -0.05, 2.97], ["Al", -2.27, 2.98, -0.06], ["Al", -2.25, -3.03, -0.02], ["Al", -2.25, -0.01, -3.04], ["As", -3.54, 1.45, 1.42], ["Al", 0.74, 2.86, 2.85], ["As", -3.52, -1.52, -1.54], ["Al", 0.77, -2.92, -2.92], ["Al", 0.73, 2.97, -3.03], ["Al", 0.75, -3.04, 2.98], ["As", -0.81, 1.47, 4.22], ["Al", 3.57, 0.01, 2.84]], "-1": [["As", 1.91, 1.25, 1.9], ["As", -1.83, 1.49, -1.86], ["As", -1.4, -2.09, 1.7], ["As", 1.7, -2.08, -1.42], ["Al", -2.83, 2.52, 0.1], ["Al", 0.13, 2.51, -2.86], ["Al", 0.19, 2.47, 3.08], ["Al", 3.1, 2.46, 0.19], ["Al", -2.81, -0.48, -2.84], ["Al", -2.75, -0.55, 3.0], ["Al", 3.05, -0.54, -2.74], ["As", -1.33, 3.79, 1.61], ["As", 1.63, 3.78, -1.35], ["Al", -2.74, -3.4, 0.17], ["Al", 3.09, -0.48, 3.07], ["Al", 0.19, -3.39, -2.78]]}}}, "notes": {"on all the methods": ["Charges from +3 to −1 were calculated, in a supercell of 48 atoms whose images lie 10.0 Å apart. There, at one mean-value k-point, away from Γ, VASP relaxed 73 defect structures with PBEsol, and then, with r²SCAN, the best at each charge that the defect held. A relaxation stops, often at its first step in the second functional, once it is predicted to gain under 4 meV more in the first or 8 meV in the second (16 after its first step), and that gain is counted. One that runs out of steps may have up to 50 meV left. The size correction (after Kumagai and Oba) uses a static permittivity of 11.2. Of the structures in PBEsol, 48 began from random distortions, at charges of +2, +1, 0 and −1, and one of these came to no usable end. Where PBEsol left other forms near the best there, the lowest few were relaxed in r²SCAN too. Last, six in PBEsol began from the best structure of a nearby charge. That stage found no clearly lower state that is counted. Since the first supercell's size can decide between close structures, two more of them, at a charge of −1, were relaxed in r²SCAN in a larger one too. No clearly lower state came of that.", "This Ba has no valence electron left to give once the defect's charge is −1, so at +1 the further holes are on the host's atoms.", "Only the nearest neighbours are listed, so longer bonds may be left out.", "Every value leaves out spin–orbit coupling, which in r²SCAN narrows the host's gap by 0.10 eV (5%).", "The host was relaxed with its symmetry kept. On a coarser k-mesh that both codes took, VASP's gap with the supercell's PAW files differs from our DFT code's in HSE06 by +0.001 eV (+0.0%), and in DD-RSH-CAM by +0.015 eV (+0.7%).", "DD-RSH-CAM's share of exact exchange comes from the electronic permittivity in r²SCAN, and wasn't made self-consistent. Fitted to the screening in the random-phase approximation on r²SCAN's bands, its inverse range is 1.19 Å⁻¹.", "The search can still miss a lower structure. In 91 settled defects of a random sample, twelve further random starting structures at each charge that they held lowered the least energy at some Fermi level by over 0.1 eV in 11, in r²SCAN's first supercell. The median of those falls was 0.4 eV (17% of the gap), and the largest 1.9 eV. Counting unstable charges too, 27 of 424 states fell by over 0.1 eV. This record's values include no such further random structures.", "To scale any error here, 0.1 eV is 4.6% of this crystal's gap in HSE06. The tests and other runs of ours that the methods' notes cite mostly used earlier builds of the programs."], "on r²SCAN": ["Aligned by the mean electrostatic potential, HSE06's valence-band top lies 0.21 eV below r²SCAN's, and its conduction-band bottom 0.07 eV above r²SCAN's, whose gap is 1.87 eV with the supercell's settings. Unless it is said below, a deep level stays put while those edges move, so its depth changes by that edge's shift.", "With r²SCAN, VASP also relaxed the states that are stable or nearly so in a larger supercell, of 96 atoms whose images lie 14.2 Å apart, and corrected them likewise. That changed their energies by +0.03 eV at +2, −0.05 eV at +1, 0.00 eV at 0, +0.01 eV at 0 with the hole trapped and +0.09 eV at −1. The results include those changes, while the structures and the relaxation that follows a capture are the first cell's. Any other charge takes the change of the nearest one that was repeated without a trapped carrier. Counting from the valence-band top, the first cell alone gave (+2/+1) at 0.03 eV; (+1/0) unsettled at 0.36 eV; (0/−1) at 0.92 eV.", "The level (+1/0) isn't settled, since if the localised hole comes out too deep, it comes out too near the valence band. The crossing (+1/−1) doesn't depend on that, and lies 0.71 eV above the valence-band top. At the level (0/−1) the hole is localised on and around one As (one with 3 Al and 1 Ba neighbours). Its energy is taken from the orbital that it empties, in the distorted cell with that orbital filled, since r²SCAN would spread it out, and moves with the valence-band top from r²SCAN to HSE06.", "At a charge of −1, it has 4 As at 2.97 to 3.04 Å, where In had 4 As at 2.61 Å, and lies 0.5 Å off the site, and one As atom has moved 0.8 Å away from the defect's site. At a charge of +1, it has 4 As at 2.88 to 3.14 Å, where In had 4 As at 2.61 Å, and lies 0.9 Å off the site. At a charge of 0 the defect has the localised hole. 30% of its orbital is on one As, with 27% on another As and 9% on one Ba, up to 5.4 Å away. The first As's 3 bonds to Al, of 2.42 Å, lengthen by between 0.01 and 0.05 Å, and its bond to Ba, of 3.03 Å, shortens by 0.09 Å. The As moves 0.34 Å relative to those neighbours.", "These energies put the crystal 11 meV per atom above its competing phases of other formulas, which is within the functional's error, so it is taken as level with them, which narrows the chemical potentials' range or fixes them.", "The following capture's numbers are only for information, and aren't settled, since the carrier is loosely trapped, and in an earlier test in GaN such a one's emission came out 0.8 eV too low, or 23% of its gap. At a charge of 0 the defect can capture an electron from the conduction-band bottom, which frees 1.16 eV. The atoms then move, by 5.8 amu^½ Å in mass-weighted distance, and give 0.23 eV to phonons, so the emission peaks at 0.92 eV. Of that relaxation, 0.06 eV is the correction for the cell's size, mostly for the ions' polarisation beyond it. The motion and its forces are only those within the cell. By the forces that set off that motion, the phonons' mean energy is 24 meV, and so the Huang–Rhys factor is 9.7. That makes the band 0.18 eV wide at half its height in the cold, and 0.27 eV at 300 K. The two states' parabolas cross 0.92 eV up, which is the classical barrier to capture without light. Any error in HSE06's gap passes into these energies.", "These numbers aren't settled, and are only for information. Counted from the valence-band top, the runs put the level (+1/0) at 0.42 eV.", "At a charge of +3, where it isn't stable, the last carriers may be the band's own, which only so small a cell holds near the defect. In GaN, two holes that spread as far over their neighbours as this one still came out about 0.2 eV too deep, or 6% of its gap, in the larger supercell. The charge 0 is stable by only 0.29 eV, which is within this method's error, so it may not be stable at all.", "The chemical potentials rest on energies at 0 K in r²SCAN, by our DFT code, of the elements, the host and any competing phases, each relaxed within its symmetry and searched for lower magnetic states in small cells. Those phases were picked from lists of known and predicted crystals by earlier calculations and learned potentials' estimates, so one may have been missed. Unmeasured cells that seem to be only the host with a little of the guest weren't counted."], "on HSE06": ["Our DFT code then relaxed the perfect cell and six of the defect's structures in HSE06, on the same lattice. The perfect cell's atoms moved by up to 0.01 Å, which gained 0.00 eV, and the defect's structures were given the same moves beforehand. The valence-band top and the gap of 2.15 eV are HSE06's by our DFT code for the crystal's own cell, whose atoms were relaxed likewise, but on a k-mesh and with its symmetry kept. That hardly changed the gap.", "At each structure's end our DFT code searched for a lower electronic state, with the net spin free. The atoms were held in that search, so it can miss a state that is lower only once they have moved. At a charge of +1 the state that counts is that search's, with opposed moments and no net spin, and lies 0.07 eV below the state with no net spin from which the search began, which is part of its gain on relaxing.", "With r²SCAN, VASP also relaxed the states that are stable or nearly so in a larger supercell, of 96 atoms whose images lie 14.2 Å apart, and corrected them likewise. That changed their energies by +0.03 eV at +2, −0.05 eV at +1, +0.01 eV at 0 and +0.09 eV at −1. HSE06 wasn't run in that cell, and its energies at those charges are given the same changes. Any other charge takes the change of the nearest one that was repeated without a trapped carrier. Where its own hole is spread and not trapped, that state takes the change of the one without it.", "Counting from the valence-band top, the study from r²SCAN's energies, in the same gap, has (+1/0) unsettled at 0.42 eV; (0/−1) at 0.99 eV. That study's energy at a charge of 0 isn't plain r²SCAN's, whose self-interaction tends to spread a carrier. The trapped hole's energy is taken from its orbital, as calculated in the same structure without that carrier.", "At a charge of −1, it has 4 As at 2.98 Å, where In had 4 As at 2.60 Å, and lies 0.5 Å off the site, and one As atom has moved 0.8 Å away from the defect's site. At a charge of 0, with one unpaired electron and 56% of the atoms' spin on two As, it has 4 As at 2.92 to 3.08 Å, where In had 4 As at 2.60 Å, and lies 0.7 Å off the site. At a charge of +1, it has 4 As at 2.92 to 3.08 Å, where In had 4 As at 2.60 Å, and lies 0.8 Å off the site, and 2 As atoms have moved 0.7 Å away from the defect's site. At a charge of +2, with one unpaired electron and 53% of the atoms' spin on one As, it has 4 As at 3.03 to 3.11 Å and 2 Al at 3.61 to 3.66 Å, where In had 4 As at 2.60 Å, and lies 0.9 Å off the site, and one As atom has moved 1.1 Å away from the defect's site, and two As have formed a bond of 2.51 Å.", "The defect's own relaxation in HSE06 gained 0.03 eV at +3, 0.03 eV at +2, 0.09 eV at +1, 0.01 eV at 0 and 0.01 eV at −1. With self-interaction taken out, the study in r²SCAN traps a hole 0.99 eV from the valence-band top, at a charge of 0. Methods can differ by half an eV or more on such a carrier, even on one structure.", "Of that relaxation, 0.05 eV is the correction for the cell's size, mostly for the ions' polarisation beyond it. The motion and its forces are only those within the cell. By the forces that set off that motion, the phonons' mean energy is 23 meV. That makes the band 0.18 eV wide at half its height in the cold, and 0.28 eV at 300 K. The two states' parabolas cross 1.1 eV up, which is the classical barrier to capture without light. Any error in HSE06's gap passes into these energies. Stiff modes rule the phonons' mean energy, and far softer ones the atoms' motion, so that Huang–Rhys factor can't be trusted. This hybrid's light, as it's calculated here, wasn't checked against measurement.", "That near the valence-band top, and at so high a charge, (+2/+1) may not lie in the gap at all, given the error of the correction for the cell's size.", "The search can miss holes that are trapped on separate anions, and the hybrid was given a further start for them only where its notes say so, on one choice of atoms. So a state with several holes may lie lower than any here, by some tenths of an eV or more, which would move or add levels on the valence band's side."], "on DD-RSH-CAM": ["Our DFT code then relaxed the perfect cell and six of the defect's structures in DD-RSH-CAM, on the same lattice. The perfect cell's atoms hardly moved. The valence-band top and the gap of 2.26 eV are DD-RSH-CAM's by our DFT code for the crystal's own cell, whose atoms were relaxed likewise, but on a k-mesh and with its symmetry kept. That hardly changed the gap. DD-RSH-CAM's share of exact exchange falls from 100% at short range to 11% at long range, which is the inverse of the crystal's electronic permittivity, and is half way between at 0.4 Å.", "At each structure's end our DFT code searched for a lower electronic state, with the net spin free. The atoms were held in that search, so it can miss a state that is lower only once they have moved. At a charge of +1 the state that counts is that search's, with opposed moments and no net spin, and lies 0.05 eV below the state with no net spin from which the search began, which is part of its gain on relaxing.", "With r²SCAN, VASP also relaxed the states that are stable or nearly so in a larger supercell, of 96 atoms whose images lie 14.2 Å apart, and corrected them likewise. That changed their energies by +0.03 eV at +2, −0.05 eV at +1, +0.01 eV at 0 and +0.09 eV at −1. DD-RSH-CAM wasn't run in that cell, and its energies at those charges are given the same changes. Any other charge takes the change of the nearest one that was repeated without a trapped carrier. Where its own hole is spread and not trapped, that state takes the change of the one without it.", "Counting from the valence-band top, the study from r²SCAN's energies, in HSE06's gap of 2.2 eV, has (+1/0) unsettled at 0.42 eV; (0/−1) at 0.99 eV. That puts (0/−1) 1.16 eV below HSE06's conduction-band bottom. That study's energy at a charge of 0 isn't plain r²SCAN's, whose self-interaction tends to spread a carrier. The trapped hole's energy is taken from its orbital, as calculated in the same structure without that carrier.", "At a charge of −1, it has 4 As at 2.96 to 3.01 Å, where In had 4 As at 2.61 Å, and lies 0.5 Å off the site, and one As atom has moved 0.8 Å away from the defect's site. At a charge of 0, with one unpaired electron and 56% of the atoms' spin on two As, it has 4 As at 2.92 to 3.07 Å, where In had 4 As at 2.61 Å, and lies 0.7 Å off the site. At a charge of +1, it has 4 As at 2.92 to 3.08 Å, where In had 4 As at 2.61 Å, and lies 0.9 Å off the site, and 2 As atoms have moved 0.7 Å away from the defect's site. At a charge of +2, with one unpaired electron and 52% of the atoms' spin on one As, it has 4 As at 3.02 to 3.11 Å and 2 Al at 3.59 to 3.65 Å, where In had 4 As at 2.61 Å, and lies 0.9 Å off the site, and one As atom has moved 1.1 Å away from the defect's site, and two As have formed a bond of 2.51 Å.", "The defect's own relaxation in DD-RSH-CAM gained 0.02 eV at +3, 0.02 eV at +2, 0.07 eV at +1, 0.01 eV at 0 and 0.01 eV at −1. With self-interaction taken out, the study in r²SCAN traps a hole 0.99 eV from the valence-band top, at a charge of 0. Methods can differ by half an eV or more on such a carrier, even on one structure.", "Of that relaxation, 0.05 eV is the correction for the cell's size, mostly for the ions' polarisation beyond it. The motion and its forces are only those within the cell. By the forces that set off that motion, the phonons' mean energy is 23 meV. That makes the band 0.18 eV wide at half its height in the cold, and 0.28 eV at 300 K. The two states' parabolas cross 1.1 eV up, which is the classical barrier to capture without light. Any error in DD-RSH-CAM's gap passes into these energies. Stiff modes rule the phonons' mean energy, and far softer ones the atoms' motion, so that Huang–Rhys factor can't be trusted. This hybrid's light, as it's calculated here, wasn't checked against measurement.", "That near the valence-band top, and at so high a charge, (+2/+1) may not lie in the gap at all, given the error of the correction for the cell's size.", "The search can miss holes that are trapped on separate anions, and the hybrid was given a further start for them only where its notes say so, on one choice of atoms. So a state with several holes may lie lower than any here, by some tenths of an eV or more, which would move or add levels on the valence band's side."]}, "run_times": ["HSE06 single point, with a search for lower states, in our DFT code, 2 runs (48 atoms): 124 to 164 s each on 8 vCPUs (AMD EPYC, Intel Xeon).", "HSE06 relaxation, with a search for lower states, in our DFT code, 8 runs (48 atoms): 80 to 737 s each on 8 vCPUs (AMD EPYC, Intel Xeon).", "HSE06 band edges of the host in our DFT code, 2 runs (8 atoms): 7 to 12 s each on 16 vCPUs (AMD EPYC).", "HSE06 relaxation of the host's own cell in our DFT code (8 atoms): 13 s on 8 vCPUs (AMD EPYC).", "DD-RSH-CAM single point, with a search for lower states, in our DFT code, 2 runs (48 atoms): 71 to 121 s each on 8 vCPUs (AMD EPYC).", "DD-RSH-CAM relaxation, with a search for lower states, in our DFT code, 8 runs (48 atoms): 56 to 1,170 s each on 8 vCPUs (AMD EPYC, Intel Xeon).", "DD-RSH-CAM band edges of the host in our DFT code, 2 runs (8 atoms): 8 to 15 s each on 16 vCPUs (AMD EPYC).", "DD-RSH-CAM relaxation of the host's own cell in our DFT code (8 atoms): 19 s on 8 vCPUs (AMD EPYC).", "HSE06 single point of a reference in our DFT code, 2 runs (1 atoms): 9 to 15 s each on 8 vCPUs (AMD EPYC).", "r²SCAN single point, with a search for lower states, in our DFT code, 4 runs (48 atoms): 37 to 91 s each on 8 vCPUs (AMD EPYC, Intel Xeon).", "r²SCAN single point of a reference in our DFT code, 2 runs (1 atoms): 3 to 6 s each on 8 vCPUs (AMD EPYC, Intel Xeon)."]}